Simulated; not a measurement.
{"formula": "PdN2O2", "space_group": "R-3m", "property": "effective masses", "method": {"name": "r²SCAN+rVV10 without spin–orbit coupling or phonons, as the bare bands' conductivity masses, averaged over each edge's carriers at 300 K", "program": "The DFT code and BoltzTraP2 26.3.1"}, "notes": ["A carrier's mass is the harmonic mean over directions.", "The distance to the next band is the least at one k-point, among the states within 0.1 eV of the edge.", "Coordinates of k are in the reciprocal axes of the conventional cell.", "The remaining notes are on the crystal's structure and ground state.", "In our tests on compounds of Rh, Ir, Pd, Pt or Au with oxygen or a halogen, the gap in r²SCAN+rVV10 was typically 30 to 50% narrower than HSE06's, which may itself be too wide."], "caution": "Some of these results are doubtful; see the notes after them.", "values": {"electron_mass_mₑ": 2.8, "electron_masses_by_direction_mₑ": {"in the ab plane": 2.1, "along c": 11}, "electron_density_of_states_mass_mₑ": 10, "effective_density_of_conduction_states_at_300_K_per_cm3": 8.4e+20, "conduction_bottom_at": "near k = (0, 0.33, 0.51)", "distance_to_the_next_conduction_band_eV": 0.67, "hole_mass_mₑ": 6.6, "hole_masses_by_direction_mₑ": {"in the ab plane": 4.7, "along c": 37}, "hole_density_of_states_mass_mₑ": 12, "effective_density_of_valence_states_at_300_K_per_cm3": 1.1e+21, "valence_top_at": "near k = (0.07, 0, 0)", "distance_to_the_next_valence_band_eV": 1.03}, "structure": {"cell": {"a": 3.072, "c": 24.232}, "sites": [["Pd", "3a", 0, 0, 0], ["N", "6c", 0, 0, 0.4774], ["O", "6c", 0, 0, 0.2939]], "relaxed_in": "r²SCAN+rVV10", "starting_structure": "a calculated one from the Alexandria database"}, "ground_state": {"method": "r²SCAN+rVV10", "program": "dft", "energy_above_hull_meV_per_atom": 71, "magnetic_order": "none"}, "notes_on_the_results": {"notes": ["HSE06 puts the valence top near k = (0.08, 0.08, 0), so the holes' masses may differ from these.", "The gap of these bands, 1.62 eV, is well under HSE06's with spin–orbit coupling, 3.01, so their edges may be other states than the real ones, or have other shapes."], "on_the_method": {"known_error": "We have no test on bands as narrow as its holes', whose masses depend strongly on the functional, and whose real carriers often hop as small polarons."}}, "run_times": {"this_property": ["r²SCAN+rVV10 single point with band energies, 6 runs (5 atoms, 169 k-points): from 4 s (bands at 2 k-points) to 15 s (bands at 320 k-points) on 4 vCPUs (AMD EPYC), summing to 59 s.", "BoltzTraP2, band interpolation and Boltzmann transport (5 atoms, 3 bands, 601 irreducible k-points): 11 s on 4 vCPUs (AMD EPYC).", "Together these used 4.7 vCPU-minutes."]}}